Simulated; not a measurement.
{"formula": "Co4RhPt3", "space_group": "C2/m", "property": "Bader charges", "method": {"name": "r²SCAN, with Bader's analysis of the density", "program": "our DFT code", "known_error": "In our tests on over 100 crystals, our DFT code's and VASP's mean charges of an element differed by 0.01 e in the median, and by about 0.3 e at most, in perchlorates, where our DFT code's match a calculation with all the electrons."}, "notes": ["Sites are numbered by element in the order of the structure's list, and are given only where an element's atoms differ by 0.05 e or more.", "A Bader charge is not an oxidation state: in a salt it's usually smaller, and in an alloy it also counts how the atoms share the space.", "Our own script averages the atoms' charges, and gives any maximum of the density on a bond between two like atoms of a non-metal or metalloid to those atoms.", "Electrons between the atoms, as in an electride, count as an atom's unless the density has a maximum there.", "The values leave out spin–orbit coupling.", "The remaining notes are on the crystal's structure and ground state.", "r²SCAN puts the magnetic metals Cr, Fe and Co too low in energy beside many of their compounds, so one that has been made can seem unstable, most of all where that element is among its competing phases.", "r²SCAN can give a metal moments that are too large, or that the real one lacks, and can choose the wrong order."], "values": {"mean_charges_e": {"Co": 0.36, "Rh": -0.03, "Pt": -0.46}, "charges_of_unlike_sites_e": {"Co1": 0.3, "Co2": 0.41, "Pt1": -0.26, "Pt2": -0.57}, "mean_basin_volumes_Å3": {"Co": 10.5, "Rh": 14.2, "Pt": 16.3}}, "structure": {"cell": {"a": 17.596, "b": 2.685, "c": 4.607, "beta": 104.69}, "sites": [["Co", "4i", 0.2471, 0, 0.2813], ["Co", "4i", 0.369, 0, 0.7056], ["Rh", "2a", 0, 0, 0], ["Pt", "2d", 0, 0.5, 0.5], ["Pt", "4i", 0.1342, 0, 0.7983]], "relaxed_in": "r²SCAN", "starting_structure": "a calculated one from the Alexandria database"}, "ground_state": {"method": "r²SCAN", "program": "our DFT code", "energy_above_hull_meV_per_atom": 63, "magnetic_order": "ferromagnetic"}, "run_times": {"this_property": ["Our DFT code, r²SCAN single point with Bader charges (8 atoms, 972 k-points, spin-polarised): 1.9 min on 16 vCPUs (Intel Xeon)."]}}